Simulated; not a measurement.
{"formula": "Y2Mn2Ni15", "space_group": "R-3m", "property": "magnetocrystalline anisotropy and orbital moments", "method": {"name": "r²SCAN with spin–orbit coupling, in the projected form, by second variation, summed by tetrahedra", "program": "dft", "known_error": "On 20 ferromagnetic metals in our tests, given their measured structures and orders, it had the measured easy direction for 16 and the anisotropy constant within a factor of two for 10, but another order can reverse its sign. r²SCAN has no unique form for spins that can tilt. On 60 random magnets with small cells, in the DFT code but with smearing, older PAW data and coarser k-meshes, the spin–orbit part in its multicollinear form, which we trust less, differed from the projected form's by a median of 21%, and had the other sign for 6. In the projected form, second variation came within 10% of self-consistent runs for 56 of the 58 of those that had both."}, "notes": ["These values belong to the calculated collinear order, which may well not be the real one, and another order would have others.", "The anisotropy field is 2K/M, the magnetic hardness is √(K/μ₀M²), and the bound on the energy product is for a coercivity as large as that field.", "The anisotropy is for 0 K, and includes the dipolar energy. We haven't tested the orbital moments against measurements.", "An element's sites are numbered as they come in the structure.", "The remaining notes are on the crystal's structure and ground state.", "r²SCAN can give a metal moments that are too large, or that the real one lacks, and can choose the wrong order."], "values": {"anisotropy_constant_MJ_per_m3": 0.42, "anisotropy_energy_meV_per_magnetic_atom": 0.037, "easy_axis": "c", "direction_is_clear_of_the_k_point_error": true, "anisotropy_field_T": 1.4, "magnetic_hardness_parameter": 1.0, "bound_on_the_energy_product_kJ_per_m3": 106, "spin_magnetisation_T": 0.73, "orbital_moments_μB": {"spins along c": {"Y": -0.007, "Mn": 0.015, "Ni1": 0.035, "Ni2": 0.042, "Ni3": 0.033}, "spins along a": {"Y": -0.004, "Mn": 0.015, "Ni1": 0.035, "Ni2": 0.046, "Ni3": 0.036}}}, "structure": {"cell": {"a": 8.266, "c": 12.117}, "sites": [["Y", "6c", 0, 0, 0.3477], ["Mn", "6c", 0, 0, 0.1029], ["Ni", "9d", 0.5, 0, 0.5], ["Ni", "18f", 0.2951, 0, 0], ["Ni", "18h", 0.1663, 0.8337, 0.1778]], "relaxed_in": "r²SCAN", "starting_structure": "a calculated one from the Alexandria database"}, "ground_state": {"method": "r²SCAN", "program": "dft", "energy_above_hull_meV_per_atom": 40, "magnetic_order": "ferromagnetic"}, "notes_on_the_results": {"notes": ["Spin–orbit coupling is added to the collinear state by second variation. In r²SCAN the spin moments within atomic spheres are Y −0.10, Mn 3.67, Ni1 0.60, Ni2 0.61, Ni3 0.56 μB. The magnetic atoms are taken to be those of Mn, Ni1, Ni2 and Ni3.", "The easy axis is c. Spins at right angles to it, along a, cost 0.0369 meV per magnetic atom more, so K = 0.42 MJ/m³, to within about 0.02 from the k-points and how they are summed.", "In meV per magnetic atom, the energy along a less that along c is made of +0.0349 from spin–orbit coupling in second variation with smearing, −0.0013 from removing the smearing and +0.0033 from the dipolar fields between the atoms (without a sample's shape). Half the change in each element's spin–orbit energy is Y +0.0028, Mn +0.0124, Ni +0.0192. That splits what two elements cause together equally between them, and would add up to the first part if second order were exact.", "Orbital moments are means over a site's atoms, projected on orthogonalised (Löwdin) atomic orbitals, in second variation, and positive where parallel to the atom's spin.", "The dipolar part is summed over the spin density of the run without spin–orbit coupling. It leaves out each atom's field on itself, taking an atom to be all the points that lie nearest to it. With touching spheres as the atoms, it would be +0.0037 meV per magnetic atom, in place of +0.0033.", "In its projected form, r²SCAN sees the spin density only along the direction that is being tested, so a tilt of the spins away from that direction has no exchange field.", "The finest k-mesh has 1,400 points. The directions' energies are summed on it by tetrahedra, which have no smearing but converge more slowly with the k-mesh. The density, the spin and orbital moments and the elements' shares have a Gaussian smearing of 0.1 eV. The PAW data and the cutoff, of 528 eV, are the defaults of the DFT code."]}, "run_times": {"this_property": ["r²SCAN single point (19 atoms, 175 k-points, spin-polarised): 46 s on 8 vCPUs (Intel Xeon).", "NumPy and SciPy, dipolar sum over the spin density: 12 s on 8 vCPUs (Intel Xeon).", "r²SCAN single point with force-theorem magnetic anisotropy, continued from the converged state (19 atoms, 175 k-points, 1,400-point k-mesh for the non-self-consistent bands, spin-polarised): 25 min on 8 vCPUs (Intel Xeon).", "Together these used 3.4 vCPU-hours."]}}